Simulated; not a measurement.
{"title": "Selective deposition: a molecule's loss from a full layer of BuPO₃H₂ [butylphosphonic acid] on hydroxylated monoclinic ZrO₂(-111), with 4.5 bridging OH per nm², by H₂O [water]", "notation": "A star marks what is bound to the surface. Where an atom or a bond is called the face's, it may be the layer's.", "scope": "Only a few sorts of loss were searched, and “the by-product” is whatever leaves the layer. No other isomer of what leaves was searched.", "series": [{"series": "Selective deposition: a molecule's loss from a layer of BuPO₃H₂ [butylphosphonic acid] on each surface, by H₂O [water]", "what_changes": "the surface"}, {"series": "Selective deposition: a molecule's loss from a layer of each inhibitor on hydroxylated monoclinic ZrO₂(-111), with 4.5 bridging OH per nm², by H₂O [water]", "what_changes": "the inhibitor"}, {"series": "Selective deposition: a molecule's loss from a layer of BuPO₃H₂ [butylphosphonic acid] on hydroxylated monoclinic ZrO₂(-111), with 4.5 bridging OH per nm², by each co-reactant", "what_changes": "the co-reactant"}], "method": {"slab": "The slab was cut from the bulk crystal, with 3 trilayers, of which the lowest is held. Water was split on it, at places that were sought with the learned potential PET-MAD and ranked in r²SCAN+rVV10. Its back has the same ending, which is held too. It carries a layer of PC₄H₁₀O₃ from BuPO₃H₂, held by O–Zr bonds, in place of some of the face's OH (BuPO₃H₂ + OH* → PC₄H₁₀O₃* + H₂O), with 6 in the cell, or 4.5 per nm². Learned potentials proposed that packing, and it's full by our own criterion. For each sort of loss up to three molecules were tried, from the half that the potential finds better held (or the nearest pairs, for a disulfide), and the easiest is given. A weaker one may go sooner, and the last ones later. For this record DFT relaxed all but the 45 held atoms of the slab's 222 (Zr₃₆P₆C₂₄H₆₆O₉₀), in a periodic cell of 11.97 by 12.18 Å at 114° (1.33 nm²) that is 32.5 Å high.", "dft": "Plane-wave PAW DFT, with a cutoff of 540 eV (around which the plane waves fade out), the Γ point alone, Gaussian smearing of 0.01 eV and a dipole correction. Each gas is one molecule in a box, at the same cutoff. Structures were converged on r²SCAN+rVV10's own forces, to 0.03 eV/Å unless a doubt says otherwise, by our optimiser, in which a learned potential only chooses the next point. Each energy is then a single point with a search for lower electronic states, magnetic ones included. The values in HSE06-D3(BJ), optB88-vdW, rev-vdW-DF2 and ωB97M-V are such single points on r²SCAN+rVV10's structures, and not those methods' own minima or saddles.", "search_for_poses": "The bound state is the lowest unreacted one that the searches for reactions met, so only places near the reacting sites were tried.", "search_for_reactions": "The sorts of reaction were chosen by rule, from the molecule's groups and the face's sites. Each was searched with the potential PET-MAD (PET-MAD-S 1.6, learned from r²SCAN without spin), with D3(BJ) added, from many docked starts at a few sites of each kind, by climbing from half-made bonds and by driving them. DFT followed the likeliest paths of the likeliest sorts, going by their tops and by how firmly their products are held. A product is its own path's, and a lower one may lie at another site. A saddle has a negative curvature in DFT, and was followed down on both sides. No barrier was searched for between the gas, the bound state and a path's own start. A lower path, or another reaction altogether, may exist.", "warnings": "The optimiser's points go through the program's interface for dynamics, which can warn of a trajectory's energy whenever the search jumps to an unrelated structure. A real change of electronic state at a given structure shows against its single point, and is then listed as a doubt.", "states": "All of these are r²SCAN+rVV10's, unless a key names another method. An atom's number is its place in the cell, and a bonded neighbour is any atom within about 1.3 times the sum of the covalent radii, which at a saddle can be a mere contact. Energies count from the surface before the step, with any arriving gas far away. An imaginary wavenumber is from DFT's curvature along a direction that the optimiser's model gave, so its size is a lower limit. A slab's gap and edges are those of the whole thin slab at its k-points, surface states and underside included, so they aren't the material's own. Where a molecule has no bound empty level, its LUMO is a state of its box. The dipole is the whole cell's, and is positive where its positive end is on top. Lists of vibrations hold the other atoms still, and so can give a smaller imaginary one. Positions are those of the molecule and the atoms that hold it, with the vacuum along +z."}, "known_errors": ["This method's transition states missed our check against measurements: r²SCAN+rVV10 put 18 of 19, mostly of small molecules on silicon and metals, lower against the gas than experiments do, and was off by 0.38 eV on average (76% of their mean size, or 3.7 decades in a rate at 250 °C), and rev-vdW-DF2 by 0.30 eV (59%). A second check judged r²SCAN+rVV10's mean errors by pass marks that we fixed beforehand. Its measurements are mostly of small molecules, and its desorptions mostly of weakly bound ones, near 200 K. The 55 free-energy barriers to desorption from metals were 22% off, mostly too high, which passes, but is no better than guessing one value for all (rev-vdW-DF2 was 30% off, mostly too low, and misses). Without Au and Ag r²SCAN+rVV10's error is 32%, which would miss. The 31 on bare oxides and graphite were 18% off, which passes (rev-vdW-DF2 was 29% off, and misses). The 20 prefactors of desorption were 1.5 decades off, mostly too high, which only just passes, but is no better than guessing one value for all. The 16 free-energy barriers to a first reaction on metals were 26% off, mostly too low, which misses (rev-vdW-DF2 was 26% off, mostly too low, and misses). The 14 free-energy barriers to a layer's decomposition on metals were 51% off, mostly too high, which misses, and is no better than guessing one value for all (rev-vdW-DF2 was 50% off, and misses). The worst was four times too high, in a perfect layer that left its fragments no free site, and 3 more layers gave no value. The 10 chances that a precursor reacts at a collision were 4.2 decades off, too high in 8, which misses, and is no better than guessing one value for all (rev-vdW-DF2 was 4.0 decades off, too high in 8, and misses). About half of those references are our estimates from the dose that saturates a face, whereas the calculation is for its best site. The 12 chances that H₂ or CH₄ reacts at a collision with a metal were 1.6 decades off, too high in 12, which passes (rev-vdW-DF2 was 1.0 decades off, too high in 10, and passes). The 43 full layers' densities were 27% off, which misses. On metals the outcome was right for 42 of 43 molecules that react on heating, and 18 of 27 that leave whole, which misses. Another 5 of its slowest cases hadn't ended. No rate was checked for a precursor of Mo, Ru or Hf, on a native oxide, or for any precursor on a layer.", "Outside the rates, energies are electronic ones, extrapolated to no smearing, with no zero-point, thermal or entropy terms and no spin–orbit coupling. They hold for this slab and coverage, and the slab's size wasn't varied for this case.", "The layer is one small, perfect patch, and its neighbours' rearranging adds noise to every energy. A molecule beside a gap, a step or an earlier loss may go much sooner. One that has made further bonds to the face or to its neighbours, which this layer leaves out, may go much later.", "These are calculated steps on ideal slabs, and no forecast of whether or where a film grows, even where the methods agree. A rule that we built on such steps called 22 of 50 published cases of selective deposition rightly (44%), where always saying “no selectivity” gets 25."], "binding": {"reference": "The binding counts from another form of the surface, 0.12 eV below the prepared one in r²SCAN+rVV10, which was met in this search, so that the surface's own rearrangement isn't taken for binding. “The surface alone” below is that form, whose levels and dipole can differ from the prepared one's.", "value": {"quantity": "adsorption energy, which is negative where it binds. With its sign turned it's the barrier to desorption, if none lies in the way of adsorption", "eV": {"r²SCAN+rVV10": -0.43, "HSE06-D3(BJ)": -0.35, "optB88-vdW": -0.44, "rev-vdW-DF2": -0.36, "ωB97M-V": -0.4}, "agreement": "The slab's 5 methods with dispersion agree on the sign, and span 0.09 eV, or 21% of r²SCAN+rVV10's value."}, "held_by": "1 hydrogen bond between its H and the face's O", "shortest_distances_Å": {"its H to the face's O": 2.05}, "states": {"the surface alone": {"bonded_neighbours_Å": {"P191": "O192 1.53, O194 1.55, O193 1.55, C190 1.78", "O193": "H204 1.03, P191 1.55"}, "bader_charges_e": {"P191": 3.67, "O193": -1.49}, "gap_eV": {"r²SCAN+rVV10": 4.37, "HSE06-D3(BJ)": 5.48}, "band_edges_from_the_vacuum_eV": {"r²SCAN+rVV10": {"highest_filled": -5.86, "lowest_empty": -1.49}, "HSE06-D3(BJ)": {"highest_filled": -6.56, "lowest_empty": -1.07}}, "dipole_e_Å": 0.48}, "the free molecule": {"bonded_neighbours_Å": {"O223": "H224 0.96, H225 0.96", "H225": "O223 0.96"}, "bader_charges_e": {"O223": -1.13, "H225": 0.57}, "homo_lumo_gap_eV": {"r²SCAN+rVV10": 7.22, "HSE06-D3(BJ)": 7.97}}, "the bound molecule": {"bonded_neighbours_Å": {"P191": "O192 1.53, O194 1.54, O193 1.56, C190 1.78", "O193": "H204 1.04, P191 1.56", "O223": "H224 0.96, H225 0.97", "H225": "O223 0.97"}, "bader_charges_e": {"P191": 3.66, "O193": -1.49, "O223": -1.17, "H225": 0.59, "sum over the atoms from the gas": -0.01}, "gap_eV": {"r²SCAN+rVV10": 4.37, "HSE06-D3(BJ)": 5.48}, "dipole_e_Å": 0.3}}, "vibrations": {"method": "r²SCAN+rVV10, harmonic, with imaginary wavenumbers written as negative", "moving_atoms": "H3O2", "zero_point_energy_less_the_reactants_eV": 0.07, "wavenumbers_per_cm": [3813, 3694, 2308, 1642, 1276, 1039, 812, 538, 382, 309, 283, 258, 137, 111, 53]}, "positions_Å": "C190 3.65 4.44 19.05; P191 3.58 3.27 17.71; O192 4.76 3.46 16.76; O193 3.65 1.85 18.37; O194 2.22 3.49 17.01; H204 4.17 1.18 17.76; O223 6.21 2.40 19.80; H224 6.64 2.69 18.99; H225 5.33 2.12 19.51"}, "reactions": [{"sort": "the group's replacement by the co-reactant", "equation": "C₄H₁₀O₃P* + H₂O → BuPO₃H₂ + OH*", "reacting_bonds": {"where_the_path's_search_began": "at a Zr atom bonded to eight O, for the first molecule that was tried", "bonds_to_form": ["H224–O122", "O223–Zr97"], "bonds_to_break": ["O223–H224"], "bonds_free_to_break_or_stay": ["O120–Zr103", "O122–Zr97"]}, "outcome": "One saddle was found on the path.", "doubts": ["Some of these results are doubtful; see the notes after them."], "reference": "Its energies count from another form of the surface, 0.12 eV below the prepared one in r²SCAN+rVV10.", "values": [{"quantity": "barrier, from the bound molecule to the highest saddle", "eV": {"HSE06-D3(BJ)": 0.81, "optB88-vdW": 0.78, "rev-vdW-DF2": 0.71, "ωB97M-V": 0.89}}, {"quantity": "energy of the highest saddle, from the reactants apart", "eV": {"HSE06-D3(BJ)": 0.47, "optB88-vdW": 0.34, "rev-vdW-DF2": 0.35, "ωB97M-V": 0.5}}, {"quantity": "reaction energy with all the products on the surface, from the reactants apart", "eV": {"HSE06-D3(BJ)": 0.46, "rev-vdW-DF2": 0.35, "ωB97M-V": 0.44}}, {"quantity": "reaction energy with the by-product in the gas, from the reactants apart", "eV": {"r²SCAN+rVV10": 1.9, "HSE06-D3(BJ)": 2.12, "optB88-vdW": 1.95, "rev-vdW-DF2": 1.66, "ωB97M-V": 2.06}, "agreement": "The slab's 5 methods with dispersion agree on the sign, and span 0.46 eV, or 24% of r²SCAN+rVV10's value."}, {"quantity": "desorption energy of the by-product, which includes the surface's relaxation afterwards, with no barrier searched for", "eV": {"r²SCAN+rVV10": 1.58, "HSE06-D3(BJ)": 1.66, "optB88-vdW": 1.62, "rev-vdW-DF2": 1.31, "ωB97M-V": 1.62}, "agreement": "The slab's 5 methods with dispersion agree on the sign, and span 0.35 eV, or 22% of r²SCAN+rVV10's value."}], "notes": ["The search met a form of the surface 0.12 eV below the one that it began from, and energies count from the lower. A state that doesn't share that form may be too high by about as much."], "states": [{"state": "the path's start", "is": "a minimum", "energy_eV": 0.28, "lengths_Å": {"H224–O122": 1.42, "O223–Zr97": 2.39, "O223–H224": 1.05, "O120–Zr103": 2.16, "O122–Zr97": 4.65}, "other_bonds_since_the_reactants": "Zr93–O223 formed"}, {"state": "the saddle", "is": "a saddle", "lengths_Å": {"H224–O122": 1.13, "O223–Zr97": 2.31, "O223–H224": 1.3, "O120–Zr103": 2.18, "O122–Zr97": 4.55}, "angles_deg": {"O223–H224–O122": 169, "Zr97–O122–H224": 21, "H224–O223–Zr97": 153, "O122–Zr97–O223": 16}, "imaginary_wavenumber_per_cm": 174, "bonded_neighbours_Å": {"Zr97": "8 O at 2.03 to 2.32", "Zr103": "O82 2.05, O114 2.09, O111 2.12, O86 2.12, O107 2.13, O120 2.18", "O120": "P119 1.53, Zr103 2.18", "O122": "H224 1.13, P119 1.53", "O223": "H225 0.97, Zr97 2.31, Zr93 2.59", "H224": "O122 1.13"}, "bader_charges_e": {"Zr97": 2.69, "Zr103": 2.69, "O120": -1.53, "O122": -1.49, "O223": -1.26, "H224": 0.64}, "gap_eV": {"r²SCAN+rVV10": 4.34, "HSE06-D3(BJ)": 5.45}, "dipole_e_Å": 0.54, "other_bonds_since_the_reactants": "Zr93–O223 formed"}, {"state": "the path's end", "is": "a minimum", "lengths_Å": {"H224–O122": 1.03, "O223–Zr97": 2.26, "O223–H224": 1.54, "O120–Zr103": 2.19, "O122–Zr97": 4.65}, "bonded_neighbours_Å": {"Zr97": "8 O at 2.04 to 2.33", "Zr103": "O82 2.05, O114 2.09, O86 2.11, O107 2.12, O111 2.12, O120 2.19", "O120": "P119 1.52, Zr103 2.19", "O122": "H224 1.03, P119 1.56", "O223": "H225 0.97, Zr97 2.26, Zr93 2.56", "H224": "O122 1.03"}, "bader_charges_e": {"Zr97": 2.69, "Zr103": 2.69, "O120": -1.53, "O122": -1.47, "O223": -1.27, "H224": 0.65}, "gap_eV": {"r²SCAN+rVV10": 4.32, "HSE06-D3(BJ)": 5.43}, "dipole_e_Å": 0.6, "other_bonds_since_the_reactants": "Zr93–O223 formed"}, {"state": "the surface after the step", "is": "a minimum", "lengths_Å": {"O223–Zr97": 2.28}, "bonded_neighbours_Å": {"Zr97": "8 O at 2.14 to 2.33", "Zr103": "O82 2.10, O86 2.12, O114 2.13, O111 2.13, O107 2.17, O223 2.22, O139 2.43", "O223": "H225 0.96, Zr103 2.22, Zr97 2.28"}, "bader_charges_e": {"Zr97": 2.7, "Zr103": 2.71, "O223": -1.26}, "gap_eV": {"r²SCAN+rVV10": 4.15, "HSE06-D3(BJ)": 5.3}, "band_edges_from_the_vacuum_eV": {"r²SCAN+rVV10": {"highest_filled": -5.82, "lowest_empty": -1.67}, "HSE06-D3(BJ)": {"highest_filled": -6.57, "lowest_empty": -1.27}}, "dipole_e_Å": 0.35, "other_bonds_since_the_reactants": "Zr103–O139, Zr103–O223 and O112–H150 formed, and H150–O194 parted"}, {"state": "the leaving gas", "is": "a molecule of PC₄H₁₁O₃", "lengths_Å": {"H224–O122": 0.96}, "bonded_neighbours_Å": {"O120": "P119 1.47", "O122": "H224 0.96, P119 1.60", "H224": "O122 0.96"}, "bader_charges_e": {"O120": -1.54, "O122": -1.4, "H224": 0.61}, "homo_lumo_gap_eV": {"r²SCAN+rVV10": 6.72, "HSE06-D3(BJ)": 7.26}}], "vibrations_at_its_top": {"method": "r²SCAN+rVV10, harmonic, with imaginary wavenumbers written as negative", "moving_atoms": "C4H13O5P", "zero_point_energy_less_the_reactants_eV": -0.0, "wavenumbers_per_cm": [3740, 3185, 3100, 3091, 3089, 3082, 3057, 3040, 3031, 3012, 3009, 2993, 1765, 1500, 1492, 1485, 1474, 1439, 1398, 1380, 1333, 1330, 1308, 1288, 1250, 1226, 1203, 1164, 1119, 1102, 1070, 1059, 1049, 1025, 966, 924, 903, 892, 881, 857, 779, 769, 727, 701, 675, 529, 493, 481, 459, 445, 404, 379, 364, 328, 306, 283, 254, 220, 214, 196, 169, 141, 136, 121, 110, 90, 46, 32, -135]}, "positions_Å": {"the saddle": "O82 11.82 2.85 13.25; O86 8.94 3.67 13.43; Zr93 7.87 5.42 14.03; Zr97 7.65 2.09 14.33; Zr103 10.64 3.66 14.70; O107 9.74 1.74 14.83; O111 12.18 5.11 14.74; O114 9.67 5.49 15.04; C115 10.60 1.96 23.20; C116 11.01 2.92 22.09; C117 10.31 2.61 20.77; C118 10.84 3.48 19.63; P119 9.94 3.31 18.09; O120 10.84 3.48 16.86; O121 9.35 1.86 18.14; O122 8.83 4.36 18.09; H123 9.52 2.00 23.37; H124 10.86 0.94 22.93; H125 11.10 2.20 24.14; H126 12.09 2.87 21.94; H127 10.79 3.96 22.38; H128 10.46 1.56 20.51; H129 9.23 2.75 20.88; H130 10.76 4.54 19.89; H131 11.90 3.30 19.45; H132 8.76 1.58 17.38; O223 7.87 3.70 15.97; H224 8.34 4.16 17.09; H225 6.94 3.69 16.23", "the surface after the step": "O82 11.78 2.84 13.17; O86 8.95 3.66 13.40; Zr97 7.69 2.05 14.42; Zr103 10.59 3.57 14.74; O107 9.78 1.57 14.47; O111 12.12 5.05 14.65; O114 9.66 5.47 15.02; O139 12.19 2.09 15.80; O223 8.80 3.25 16.01; H225 8.82 2.61 16.73"}, "notes_on_the_results": {"doubts": ["The path's start lies 0.71 eV above the adsorbed complex. No path up to it was converged, so a higher saddle may lie there.", "By the surface after the step, O112–H150 formed, and H150–O194 parted too. The energies include that."]}}], "rates": {"about": "Rates are by transition-state theory, from each named method's energies on r²SCAN+rVV10's structures, with a value for each temperature. The spread is the range of the methods' logarithms. rev-vdW-DF2 and optB88-vdW are close kin, so their agreement shows little. Gases are ideal, with their translation, rigid rotation, symmetry number and spin. Calculated vibrations are r²SCAN+rVV10's harmonic ones, of the whole molecule and of the surface's light atoms that it engages. A small imaginary one counts as real, and any under 50 cm⁻¹ is raised to that. Every site is taken to cover 0.2 nm², to match the calculated one, to ignore its neighbours and to trap each molecule that strikes it while it's empty. Desorption follows from that by detailed balance. “At once” marks a constant over kT/h, about 10¹³ s⁻¹, where this theory fails and no spread is given. A reaction's rate is how fast an unreacted site is converted for good, if that were its only reaction. A layer's group that leaves as a molecule counts as lost only once it's in the gas. The rate includes the wait for a molecule, so it can't exceed the collisions, and methods that all reach that limit may still differ on the barrier. Tunnelling, other conformers and a weakly bound molecule's free gliding are left out, so the spread isn't the whole error. These are single steps on an ideal face, and not rates of growth.", "celsius": [150, 250, 350, 450], "gas_pressure_Pa": 10, "log10_collisions_with_a_site_per_second": [4.8, 4.7, 4.7, 4.7], "the_whole_molecule": {"vibrations": "calculated", "entropy_of_adsorption_J_per_mol_K_at_250_C_and_1_bar": -122, "desorption": {"log10_prefactor_per_second_at_250_C": 14.9, "arrhenius_activation_energy_eV_at_250_C": {"r²SCAN+rVV10": 0.32, "rev-vdW-DF2": 0.25, "optB88-vdW": 0.33, "HSE06-D3(BJ)": 0.24, "ωB97M-V": 0.29}, "log10_rate_constant_per_second": {"r²SCAN+rVV10": [11.0, 11.8, 12.3, 12.6], "rev-vdW-DF2": [11.9, 12.5, 12.9, 13.1], "optB88-vdW": [10.9, 11.7, 12.2, 12.5], "HSE06-D3(BJ)": [12.0, 12.6, 12.9, "at once"], "ωB97M-V": [11.4, 12.1, 12.5, 12.8], "spread": [1.1, 0.9, 0.7, null]}}, "log10_share_of_sites_taken_if_it_did_not_react": {"r²SCAN+rVV10": [-6.3, -7.1, -7.6, -7.9], "rev-vdW-DF2": [-7.1, -7.8, -8.2, -8.4], "optB88-vdW": [-6.1, -7.0, -7.5, -7.9], "HSE06-D3(BJ)": [-7.2, -7.9, -8.2, -8.5], "ωB97M-V": [-6.6, -7.4, -7.8, -8.2], "spread": [1.1, 0.9, 0.7, 0.6]}}, "reactions": [{"equation": "C₄H₁₀O₃P* + H₂O → BuPO₃H₂ + OH*", "vibrations": "calculated", "over_its_transition_state_from_the_bound_molecule": {"log10_prefactor_per_second_at_250_C": 11.9, "arrhenius_activation_energy_eV_at_250_C": {"r²SCAN+rVV10": 0.66, "rev-vdW-DF2": 0.62, "optB88-vdW": 0.69, "HSE06-D3(BJ)": 0.72, "ωB97M-V": 0.8}, "log10_rate_constant_per_second": {"rev-vdW-DF2": [4.5, 6.0, 6.9, 7.6], "optB88-vdW": [3.7, 5.3, 6.4, 7.1], "HSE06-D3(BJ)": [3.3, 5.0, 6.1, 6.9], "ωB97M-V": [2.4, 4.2, 5.4, 6.3]}}, "log10_reverse_rate_constant_per_second": {"r²SCAN+rVV10": ["at once", "at once"], "rev-vdW-DF2": ["at once", "at once", 13.1], "optB88-vdW": ["at once"], "HSE06-D3(BJ)": ["at once", "at once"], "ωB97M-V": [12.6, 12.6, 12.6, 12.6]}, "desorption_of_its_by_product": {"log10_prefactor_per_second_at_250_C": 20.8, "arrhenius_activation_energy_eV_at_250_C": {"r²SCAN+rVV10": 1.53, "rev-vdW-DF2": 1.26, "optB88-vdW": 1.58, "HSE06-D3(BJ)": 1.61, "ωB97M-V": 1.57}, "log10_rate_constant_per_second": {"r²SCAN+rVV10": [2.6, 6.1, 8.4, 10.1], "rev-vdW-DF2": [5.8, 8.7, 10.6, 12.0], "optB88-vdW": [2.0, 9.8], "HSE06-D3(BJ)": [1.6, 5.3, 7.8, 9.5], "ωB97M-V": [2.1, 5.7, 9.8]}}, "log10_chance_that_a_colliding_molecule_reacts_before_it_leaves": {"rev-vdW-DF2": [-14.8, -11.0, -8.4, -6.6], "optB88-vdW": [-18.2, -13.8, -10.7], "HSE06-D3(BJ)": [-20.3, -15.4, -12.1, -9.7], "ωB97M-V": [-19.5, -14.8, -11.6, -9.3]}, "log10_rate_per_site_per_second": {"rev-vdW-DF2": [-10.0, -6.3, -3.7, -1.9], "optB88-vdW": [-13.5, -9.0, -6.0, -3.9], "HSE06-D3(BJ)": [-15.5, -10.7, -7.4, -5.1], "ωB97M-V": [-14.8, -10.1, -6.9, -4.6]}}]}, "notes_on_the_results": {"doubts": ["Every OH bridges two Zr, whereas half of those on the like face of HfO₂ are terminal, so the two differ in their sites as well as their cation."]}, "run_times": ["r²SCAN+rVV10 relaxation, with the learned potential PET-MAD choosing the steps, 7 runs (206 to 225 atoms): 91 to 319 s each on 16 vCPUs (AMD EPYC, Intel Xeon).", "r²SCAN+rVV10 single point, with a search for lower electronic states, 10 runs (206 to 225 atoms): 123 to 493 s each on 16 vCPUs (AMD EPYC, Intel Xeon).", "r²SCAN+rVV10 relaxation of a molecule in the DFT code, with the learned potential PET-MAD choosing the steps, 2 runs (3 to 19 atoms): 14 to 113 s each on 8 vCPUs (AMD EPYC, Intel Xeon).", "r²SCAN+rVV10 single point of a molecule in the DFT code, with a search for lower electronic states, 2 runs (3 to 19 atoms): 15 to 49 s each on 8 vCPUs (AMD EPYC).", "search for the step's paths with the learned potential PET-MAD and D3(BJ) (225 atoms): 7,892 s on 32 vCPUs (AMD EPYC).", "r²SCAN+rVV10 search for saddles and their ends in the DFT code, with the learned potential PET-MAD choosing the steps (225 atoms): 6,770 s on 16 vCPUs (Intel Xeon).", "anneals by molecular dynamics, and relaxations with a learned potential, and not DFT (206 atoms): 68 s on one shared H100.", "rev-vdW-DF2 single point of a molecule in the DFT code, with a search for lower electronic states, 2 runs (3 to 19 atoms): 9 to 34 s each on 8 vCPUs (AMD EPYC).", "optB88-vdW single point of a molecule in the DFT code, with a search for lower electronic states, 2 runs (3 to 19 atoms): 16 to 33 s each on 8 vCPUs (AMD EPYC).", "HSE06-D3(BJ) single point of a molecule in the DFT code, with a search for lower electronic states (3 atoms): 10 s on 8 vCPUs (AMD EPYC).", "ωB97M-V single point of a molecule in the DFT code, with a search for lower electronic states (3 atoms): 44 s on 8 vCPUs (AMD EPYC).", "HSE06-D3(BJ) single point of a molecule in the DFT code, with a search for lower electronic states (19 atoms): 130 s on 16 vCPUs (Intel Xeon).", "ωB97M-V single point of a molecule in the DFT code, with a search for lower electronic states (19 atoms): 64 s on 16 vCPUs (AMD EPYC).", "rev-vdW-DF2 single point, with a search for lower electronic states (222 atoms): 83 s on 16 vCPUs (AMD EPYC).", "optB88-vdW single point, with a search for lower electronic states (222 atoms): 168 s on 16 vCPUs (Intel Xeon).", "HSE06-D3(BJ) single point, with a search for lower electronic states (222 atoms): 538 s on 16 vCPUs (AMD EPYC).", "ωB97M-V single point, with a search for lower electronic states (222 atoms): 7,439 s on 16 vCPUs (Intel Xeon).", "rev-vdW-DF2 single points on 4 structures in the DFT code, with a search for lower electronic states (225 atoms): 1,343 s on 16 vCPUs (Intel Xeon).", "optB88-vdW single points on 4 structures in the DFT code, with a search for lower electronic states (225 atoms): 280 s on 16 vCPUs (AMD EPYC).", "HSE06-D3(BJ) single points on 4 structures in the DFT code, with a search for lower electronic states (225 atoms): 4,285 s on 16 vCPUs (AMD EPYC).", "ωB97M-V single points on 4 structures in the DFT code, with a search for lower electronic states (225 atoms): 25,301 s on 16 vCPUs (Intel Xeon).", "r²SCAN+rVV10 force constants by finite differences in the DFT code, 11 runs (206 to 225 atoms): 518 to 3,089 s each on 16 vCPUs (AMD EPYC, Intel Xeon).", "r²SCAN+rVV10 force constants by finite differences in the DFT code, 2 runs (3 to 19 atoms): 57 to 1,759 s each on 8 vCPUs (AMD EPYC, Intel Xeon)."]}